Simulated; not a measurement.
{"film": "amorphous In–Ga–Zn oxide (In:Ga:Zn = 1:3:2)", "defect": "one N in place of an O", "series": "N atoms in place of O in amorphous In–Ga–Zn oxide (In:Ga:Zn = 1:3:2), from site to site", "method": "Plane-wave PAW DFT in our DFT code, at the one k-point (¼, ¼, ¼) and at the film's own fixed lattice. r²SCAN found the structures, with the middle of a smooth cutoff at 330 eV in the searches and then at 540 eV. HSE06, DD-PBE0 and HISS are single points at those structures, at 510 eV. DD-PBE0 has 1/ε∞ = 0.294 of exact exchange, by the film's calculated ε∞, and HISS is a double range-separated hybrid. An even number of electrons was relaxed without spin, and then tested for a lower magnetic state in r²SCAN, but not in the hybrids. \"HSE06, relaxed\" is no single point, but has each structure converged again in HSE06. At each charge DFT relaxed starting structures about the site. Where a first round of those gave a form of the wanted sort, with an even number of electrons, a learned potential proposed more. The lowest form of that sort was taken, which needn't be the lowest in the cell. Where hops were searched, it then settled, step by step, into any lower minimum that it reaches with its charge kept, either over less than 0.2 eV or, if that minimum is no hop away, by a way no higher than its lowest hop. The film wasn't annealed about it. At −1 it's the ion N³⁻ at the chosen O's site, or within 2.5 Å of it. At 0 that N has one hole, and at +1 it's bonded to a neighbouring O, wherever the two then lie. A lone N with two holes, or one that is bonded to several O, wasn't searched. A single hole counts as trapped if two atoms have at least 0.45 of its spin in r²SCAN, by Hirshfeld's moments. r²SCAN tends to spread a hole, and to distort the film too little about it. It may find none where a hybrid would, and the hybrids' single points may bind one too weakly. That, or a missed form, would make the correlation energy U too low. A formation energy has the Fermi level at the same method's conduction edge, counts N from ½N₂ and O from ½O₂ at rest, and has Kumagai and Oba's correction for a charge's images. A level (q/q′) is the Fermi level at which those charges' lowest forms tie. Unless they say otherwise, levels are counted from the same method's conduction edge in the perfect cell, with its atoms at rest, so a positive one is in the band. The valence edge is that cell's highest filled level, and a level under it means that the holes would rather be in the band. Two charges' forms may lie at different places, and what is calculated from both then includes the energy of that move. The edges are from a 2×2×2 mesh through Γ. Electrons that spread over more than a quarter of the atoms are the band's, and give no value. Atoms' charges and spins, lengths and harmonic wavenumbers are r²SCAN's, the last with all but the defect's own atoms held. A free energy adds the ideal gases, those atoms' modes and an O₂'s spin states, less the chosen O's three modes for each O of the film that those atoms include or replace, and no other change in the film's vibrations or edges. To see whether the glass itself had relaxed, each of r²SCAN's forms was undone and relaxed, which can miss a gain. A form one hop away wasn't, and may include one. It's the end of a hop that was recorded, and others may end lower. In, Ga and Zn count as bonded to O, F or N within 2.65, 2.35 and 2.5 Å, and to Cl within 0.35 more. Two anions are bonded within 2.1 Å, or 2.3 with Cl. A metal's count of O leaves out an added O₂. Its bond to O is broken or made if it passes that length by 0.15 Å on both sides. Coordinates are in Å from the middle of the defect's anions, or from the O that has most of a lone hole, as are a form's distances to the chosen site and to other forms. The film's change leaves out any atom that is added or taken out, with its bonds.", "film's_making": "The film is modelled by 8 cubic, periodic and stoichiometric cells of 168 atoms, with no surface and no hydrogen of their own. A learned potential cooled each from a melt, at 10 K/ps from 1,900 to 700 K, at no pressure. r²SCAN relaxed the cells to zero pressure, though a cube keeps a shear stress of about 1 GPa, and aged them: it put a vacancy (neutral, and +2) or a proton at each O, or a hydride beside each metal atom, relaxed, undid that and relaxed again, and kept any form that was over 0.04 eV lower with no O–O or metal–metal bond. A wider search can still find lower ones. A sputtered or ALD film isn't made so, and its structure may differ.", "known_errors": "At 30 sites of ten such defects in three compositions, r²SCAN's search was repeated with up to twice the starts and other random shakes. Of their 55 forms, 51 kept their energy within 0.05 eV. The other four differed by 0.3 to 0.5 eV (20 to 35% of r²SCAN's mean gap), two each way, so a search can miss a lower form. In cells four times as large, relaxed again in r²SCAN at the lower cutoff and with no new search, 55 formation energies moved by 0.13 eV, and 39 levels by 0.12 (root mean squares; both about 9% of that gap). Those of charged added O, of two holes and of two trapped electrons moved by up to 0.5. At the same structures, 16 r²SCAN levels differed in VASP by 0.04 eV, and 47 formation energies by 0.08 (root mean squares; 3 and 6% of that gap). From each method's conduction edge, 27 two-electron levels of added O, and of N, F or Cl in an O's place, lay on average 0.60 eV higher in r²SCAN than in the RPA with G₀W₀'s edge, and 0.42 higher in HSE06 (20 and 14% of G₀W₀'s gap). DD-PBE0's and HISS's differed from the RPA's by 2 and 4% of it (root mean squares).", "lab_check": "No energy or level of this defect in an amorphous film was compared with a measurement, so those and their trends with composition are unchecked. In crystals, the enthalpies of making Zn₃N₂, GaN and InN from their metals' oxides and N₂, with O₂ given off, were compared with measured ones, at 298 K and with r²SCAN's harmonic modes. HSE06's were 8% too low (0.39 eV for each N; a root mean square), which misses our bar of 0.2 eV, DD-PBE0's 8%, r²SCAN's 6% and HISS's 3%. HSE06's changes between metals were off by 22% of the measured changes, within our bar of 50%. In crystalline ZnO, the (0/−1) level's depth under the conduction edge was compared with a measured optical threshold. HSE06's was 45% too shallow (0.95 eV), which misses our bar of 0.3 eV, r²SCAN's 72%, DD-PBE0's 30% and HISS's 27%, though a threshold can overstate a level's depth. There HSE06 puts most of the neutral form's hole on N, as is observed. The level's change between oxides is unchecked. HSE06's gap of amorphous InGaZnO₄ is 21% under measured ones, and DD-PBE0's and HISS's are 8 to 9% over.", "cell": {"atoms": "In12 Ga36 Zn24 O96", "side_Å": 12.82, "film's_density_g/cm³": 5.48}, "site": "cell 1, site 116 (InGa3), an O that was chosen at random, apart from its cell's others", "that_O_in_the_perfect_film": {"its_metals_(and_how_many_O_each_has)": "Ga at 1.86 Å (4 O), Ga at 1.87 Å (4 O), Ga at 2.19 Å (5 O), In at 2.30 Å (6 O)", "Bader_charge_e": -1.34, "electron's_potential_energy_over_the_mean_at_O_eV": -0.25, "atoms_within_3.5_Å_of_it_xyz": "O 0.00 0.00 0.00; Ga -0.77 -0.08 1.70; Ga -0.03 -1.28 -1.36; Ga 1.96 0.66 -0.74; In -1.17 1.90 -0.55; O 1.05 2.26 -0.57; O 1.35 -0.35 -2.29; O -1.74 1.44 1.48; O -1.45 -0.57 -2.24; O 2.68 -0.38 0.62; O 0.67 0.27 2.82; O -1.59 -1.66 1.87; O 0.38 -2.95 -0.75; Ga 2.11 -0.77 2.27; Zn -0.55 -3.11 1.07"}, "cell's_gap_eV": {"r²SCAN": 1.62, "HSE06": 2.77, "DD-PBE0": 3.9, "HISS": 3.68, "HSE06, relaxed": 2.83}, "calculated_static_permittivity_in_the_correction": 11.3, "charges": [{"charge": "+1", "starting_structures": "33", "it_is": "N bonded to an O", "bonds": ["O–N at 1.498 Å"], "its_anions": [{"atom": "O", "its_metals_(and_how_many_O_each_has)": "Ga at 1.93 Å (5 O), Zn at 2.06 Å (4 O)", "Bader_charge_e": -0.87}, {"atom": "N", "its_metals_(and_how_many_O_each_has)": "Ga at 1.94 Å (3 O), Ga at 1.95 Å (3 O), Ga at 1.99 Å (4 O)", "Bader_charge_e": -0.99}], "from_the_chosen_site_Å": 1.91, "film's_change": {"furthest_move": "O by 2.07 Å", "move_over_0.5_Å": "8 O, 2 Ga and 2 Zn", "bonds_broken": "1 Ga–O and 6 Zn–O", "bonds_made": "1 In–O, 3 Ga–O and 4 Zn–O"}, "atoms_within_3.5_Å_xyz": "O 0.53 -0.33 0.41; N -0.53 0.33 -0.41; Ga 1.17 1.24 1.35; Ga -1.81 0.65 1.02; Ga 0.41 1.66 -1.55; Ga -1.35 -0.56 -1.93; Zn 2.35 -1.05 -0.23; O -0.56 1.46 2.11; O 1.53 2.34 -0.14; O -2.00 -1.06 1.71; O 1.65 -1.72 -1.90; O -1.31 -2.34 -1.51; O -0.27 0.37 -3.13; Zn -2.10 -2.48 0.40; O -0.95 2.92 -1.63; O 2.28 0.27 2.60", "its_own_atoms'_wavenumbers_cm⁻¹": [862, 672, 601, 487, 389, 314], "formation_energy_eV": {"r²SCAN": 5.42, "HSE06": 5.62, "DD-PBE0": 6.19, "HISS": 6.42, "HSE06, relaxed": 5.64}, "of_which_the_images'_correction_in_r²SCAN_eV": 0.1, "to_add_for_a_free_energy_eV": {"against": "1 bar of N₂ and 0.2 bar of O₂"}}, {"charge": "0", "starting_structures": "7, of which 1 shared their charge with a band, or had no bond to hold it", "its_anions": [{"atom": "N", "its_metals_(and_how_many_O_each_has)": "Ga at 1.89 Å (3 O), Ga at 1.89 Å (3 O), In at 2.20 Å (5 O)", "Bader_charge_e": -1.24, "spin": 0.68}], "atoms_with_at_least_0.1_of_the_hole's_spin": [{"atom": "N", "its_metals_(and_how_many_O_each_has)": "Ga at 1.89 Å (3 O), Ga at 1.89 Å (3 O), In at 2.20 Å (5 O)", "Bader_charge_e": -1.24, "spin": 0.68, "is_the_defect's_own_atom": true}, {"atom": "O", "its_metals_(and_how_many_O_each_has)": "Ga at 1.83 Å (3 O), Zn at 2.01 Å (4 O), In at 2.15 Å (6 O)", "Bader_charge_e": -1.23, "spin": 0.11, "from_the_first_Å": 2.65, "is_the_defect's_own_atom": false}], "from_the_chosen_site_Å": 0.2, "film's_change": {"furthest_move": "Ga by 0.16 Å"}, "atoms_within_3.5_Å_xyz": "N 0.00 0.00 0.00; Ga 0.27 -1.30 -1.34; Ga -0.66 -0.07 1.77; In -0.97 1.91 -0.48; Ga 2.27 0.72 -0.81; O -1.18 -0.69 -2.27; O 1.32 2.26 -0.51; O -1.60 1.49 1.62; O 1.62 -0.33 -2.29; O 2.78 -0.39 0.57; O 0.84 0.28 2.85; O -1.41 -1.69 2.04; O 0.62 -2.98 -0.75; Zn -0.34 -3.07 1.09; Ga 2.26 -0.75 2.26", "formation_energy_eV": {"r²SCAN": 4.84, "HSE06": 4.95, "DD-PBE0": 4.97, "HISS": 5.08, "HSE06, relaxed": 4.93}}, {"charge": "−1", "starting_structures": "24", "it_is": "a nitride ion", "its_anions": [{"atom": "N", "its_metals_(and_how_many_O_each_has)": "Ga at 1.86 Å (3 O), Ga at 1.86 Å (3 O), Ga at 2.02 Å (4 O), In at 2.19 Å (5 O)", "Bader_charge_e": -1.63}], "from_the_chosen_site_Å": 0.08, "film's_change": {"furthest_move": "O by 0.19 Å"}, "atoms_within_3.5_Å_xyz": "N 0.00 0.00 0.00; Ga -0.74 -0.15 1.70; Ga -0.08 -1.32 -1.30; Ga 1.83 0.57 -0.62; In -1.13 1.82 -0.44; O 1.15 2.30 -0.43; O 1.34 -0.44 -2.31; O -1.72 1.41 1.67; O 2.74 -0.44 0.70; O -1.47 -0.76 -2.34; O 0.66 0.16 2.93; O -1.60 -1.72 1.99; O 0.32 -3.04 -0.74; Ga 2.10 -0.83 2.32; Zn -0.58 -3.14 1.10", "its_own_atoms'_wavenumbers_cm⁻¹": [823, 596, 468], "highest_filled_Kohn–Sham_level,_where_it's_over_the_valence_edge_and_lies_at_the_defect,_from_the_conduction_edge_eV": {"r²SCAN": -1.14, "HSE06": -2.16, "DD-PBE0": -3.26, "HISS": -3.01, "HSE06, relaxed": -2.26}, "formation_energy_eV": {"r²SCAN": 3.88, "HSE06": 3.56, "DD-PBE0": 3.11, "HISS": 3.31, "HSE06, relaxed": 3.52}, "of_which_the_images'_correction_in_r²SCAN_eV": 0.14, "to_add_for_a_free_energy_eV": {"against": "1 bar of N₂ and 0.2 bar of O₂", "100 °C": -0.04}}], "between_the_charges'_forms_in_r²SCAN_Å": {"+1 and 0": 2.1, "+1 and −1": 1.9, "0 and −1": 0.2}, "levels_from_the_conduction_edge_eV": {"(+1/−1)": {"r²SCAN": -0.77, "HSE06": -1.03, "DD-PBE0": -1.54, "HISS": -1.56, "HSE06, relaxed": -1.06}, "(+1/0)": {"r²SCAN": -0.58, "HSE06": -0.67, "DD-PBE0": -1.21, "HISS": -1.34, "HSE06, relaxed": -0.71}, "(0/−1)": {"r²SCAN": -0.97, "HSE06": -1.39, "DD-PBE0": -1.87, "HISS": -1.77, "HSE06, relaxed": -1.42}}, "those_levels_over_the_valence_edge_eV": {"(+1/−1)": {"r²SCAN": 0.85, "HSE06": 1.74, "DD-PBE0": 2.36, "HISS": 2.13, "HSE06, relaxed": 1.77}, "(+1/0)": {"r²SCAN": 1.04, "HSE06": 2.1, "DD-PBE0": 2.69, "HISS": 2.34, "HSE06, relaxed": 2.13}, "(0/−1)": {"r²SCAN": 0.65, "HSE06": 1.38, "DD-PBE0": 2.03, "HISS": 1.91, "HSE06, relaxed": 1.42}}, "correlation_energy_U,_the_second_electron's_level_less_the_first's_eV": {"r²SCAN": -0.39, "HSE06": -0.72, "DD-PBE0": -0.66, "HISS": -0.43, "HSE06, relaxed": -0.71}, "stablest_of_these_charges_at_the_conduction_edge,_before_any_hop": {"r²SCAN": "−1", "HSE06": "−1", "DD-PBE0": "−1", "HISS": "−1", "HSE06, relaxed": "−1"}, "those_methods_agree_on_it": true, "formation_energy_of_this_site's_bare_vacancy,_before_any_settling_elsewhere,_by_charge_eV": {"+2": {"r²SCAN": 3.72, "HSE06": 4.11, "DD-PBE0": 5.19, "HISS": 5.36, "HSE06, relaxed": 4.2}, "0": {"r²SCAN": 3.69, "HSE06": 3.52, "DD-PBE0": 3.62, "HISS": 3.98, "HSE06, relaxed": 3.52}}, "energy_of_filling_it_from_½N₂,_with_electrons_at_the_conduction_edge_eV": {"from charge 0 to −1": {"r²SCAN": 0.19, "HSE06": 0.04, "DD-PBE0": -0.52, "HISS": -0.67, "HSE06, relaxed": 0.0}, "from charge +2 to −1": {"r²SCAN": 0.16, "HSE06": -0.55, "DD-PBE0": -2.08, "HISS": -2.05, "HSE06, relaxed": -0.68}}, "notes": ["At charge +1, the film doesn't go back once the defect is undone, but in r²SCAN stays 0.26 eV over where it began."], "note_on_the_runs": "A run of rough relaxations has up to four, with the time of all and the steps of the longest.", "run_times": ["rough r²SCAN relaxations of a search, in our DFT code, 32 runs (168 atoms): 86 to 2,265 s each on 4 vCPUs (AMD EPYC, Intel Xeon).", "relaxations with a learned potential, and not DFT, 2 runs (168 atoms): 3 to 5 s each on one shared H100.", "r²SCAN relaxation and single point, in our DFT code, 4 runs (168 atoms): 273 to 717 s each on 8 vCPUs (Intel Xeon).", "single points in HSE06, DD-PBE0, HISS, with the search for lower states, in our DFT code, 3 runs (168 atoms): 51 to 128 s each on one H100.", "HSE06 relaxation and single point, in our DFT code, 3 runs (168 atoms): 23 to 59 s each on one H100.", "r²SCAN force constants by finite differences, in our DFT code, 2 runs (168 atoms): 261 to 323 s each on 8 vCPUs (AMD EPYC, Intel Xeon).", "the molecule N₂ in each method, with its modes, in our DFT code (2 atoms): 301 s on 8 vCPUs (Intel Xeon).", "the molecule O₂ in each method, in our DFT code (2 atoms): 68 s on one H200.", "r²SCAN force constants by finite differences, in our DFT code (168 atoms): 12 s on one H200.", "rough r²SCAN relaxations of a search, in our DFT code (168 atoms): 8 s on one H200.", "r²SCAN relaxation and single point, in our DFT code (168 atoms): 15 s on one H200.", "single points in HSE06, DD-PBE0, HISS, with the search for lower states, in our DFT code (168 atoms): 44 s on one H200.", "HSE06 relaxation and single point, in our DFT code (168 atoms): 25 s on one H200.", "single points in r²SCAN, HSE06, DD-PBE0, HISS, with the search for lower states, in our DFT code (168 atoms): 123 s on one H200.", "single points in HSE06, with the search for lower states, in our DFT code (168 atoms): 35 s on one H200."]}